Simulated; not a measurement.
{"formula": "VZnGa", "space_group": "P4/nmm", "property": "Bader charges", "method": {"name": "r²SCAN, with Bader's analysis of the density", "program": "our DFT code", "known_error": "In our tests on over 100 crystals, our DFT code's and VASP's mean charges of an element differed by 0.01 e in the median, and by about 0.3 e at most, in perchlorates, where our DFT code's match a calculation with all the electrons."}, "notes": ["A Bader charge is not an oxidation state: in a salt it's usually smaller, and in an alloy it also counts how the atoms share the space.", "Our own script averages the atoms' charges, and gives any maximum of the density on a bond between two like atoms of a non-metal or metalloid to those atoms.", "Electrons between the atoms, as in an electride, count as an atom's unless the density has a maximum there."], "caution": "The crystal's structure or ground state is in some doubt; see the notes after the results.", "structure": {"origin_choice": 2, "cell": {"a": 3.273, "c": 8.2}, "sites": [["V", "2c", 0.25, 0.25, 0.0743], ["Zn", "2c", 0.25, 0.25, 0.4142], ["Ga", "2c", 0.25, 0.25, 0.7538]], "relaxed_in": "r²SCAN", "starting_structure": "a calculated one from the Alexandria database"}, "values": {"mean_charges_e": {"V": 0.45, "Zn": -0.09, "Ga": -0.37}, "mean_basin_volumes_Å3": {"V": 12.7, "Zn": 14.8, "Ga": 16.5}}, "ground_state": {"method": "r²SCAN", "program": "our DFT code", "energy_above_hull_meV_per_atom": 107, "magnetic_order": "antiferromagnetic"}, "notes_on_the_results": {"notes": ["The remaining notes are on the crystal's structure and ground state.", "Only some starts reach its moments, and DFT often gives such a metal moments that the real one lacks, so this one's may not be real."]}, "run_times": {"this_property": ["Our DFT code, r²SCAN single point with Bader charges (6 atoms, 968 k-points, spin-polarised): 70 s on 4 vCPUs (AMD EPYC)."]}}